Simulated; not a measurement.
{"formula": "RbPbInBr6", "space_group": "P-31c", "property": "Bader charges", "method": {"name": "r²SCAN+rVV10, with Bader's analysis of the density", "program": "our DFT code", "known_error": "In our tests on over 100 crystals, our DFT code's and VASP's mean charges of an element differed by 0.01 e in the median, and by about 0.3 e at most, in perchlorates, where our DFT code's match a calculation with all the electrons."}, "notes": ["A Bader charge is not an oxidation state: in a salt it's usually smaller, and in an alloy it also counts how the atoms share the space.", "Our own script averages the atoms' charges, and gives any maximum of the density on a bond between two like atoms of a non-metal or metalloid to those atoms.", "The values leave out spin–orbit coupling.", "The remaining notes are on the crystal's structure and ground state.", "Without spin–orbit coupling, the gap in r²SCAN+rVV10 of a halide of Tl or Pb is typically about 10% too narrow."], "values": {"mean_charges_e": {"Rb": 0.86, "Pb": 1.21, "In": 1.55, "Br": -0.6}, "mean_basin_volumes_Å3": {"Rb": 29.5, "Pb": 25.9, "In": 15.2, "Br": 42.3}}, "structure": {"cell": {"a": 7.503, "c": 13.811}, "sites": [["Rb", "2b", 0, 0, 0], ["Pb", "2c", "1/3", "2/3", 0.25], ["In", "2d", "2/3", "1/3", 0.25], ["Br", "12i", 0.0336, 0.3894, 0.6343]], "relaxed_in": "r²SCAN+rVV10", "starting_structure": "a calculated one from the Alexandria database"}, "ground_state": {"method": "r²SCAN+rVV10", "program": "our DFT code", "energy_above_hull_meV_per_atom": 45, "magnetic_order": "none"}, "notes_on_the_results": {"notes": ["The basins leave out 4% of the cell, where the density is under 0.001 electrons per bohr³."]}, "run_times": {"this_property": ["Our DFT code, r²SCAN+rVV10 single point with Bader charges (18 atoms, 75 k-points): 20 s on 16 vCPUs (Intel Xeon)."]}}